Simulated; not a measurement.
{"formula": "Ga2AsSe4", "space_group": "P4/nnc", "property": "refractive index and optical absorption", "method": {"name": "r²SCAN+rVV10 by independent particles, moved to HSE06's gap, without excitons, local fields, phonons or spin–orbit coupling", "program": "dft", "known_error": "In our tests on 54 crystals with direct gaps over 1.2 eV, it missed the refractive index measured below the gap by 3% on average, while Abbe numbers were about a quarter too high, and absorption near the edge was often only half the measured."}, "notes": ["Local fields, which are strong in a molecule or a molecular ion, would lower the index most along its bonds, and can halve the birefringence.", "The onsets share the error of HSE06's gap. In our tests on 150 semiconductors to which it gave 1 to 4 eV, HSE06 missed the measured gap by 0.3 eV on average, and was up to about 1 eV too narrow in ionic ones.", "The remaining notes are on the crystal's structure and ground state.", "The gap in r²SCAN+rVV10 is typically 20 to 30% too narrow, by our tests."], "values": {"refractive_index_at_long_wavelengths": 3.04, "electronic_permittivity": 9.25, "refractive_index_at_589_nm": 3.54, "refractive_index_at_589_nm_by_polarisation": {"across c": 3.74, "along c": 3.09}, "birefringence_at_long_wavelengths": 0.336, "birefringence_at_589_nm": 0.652, "abbe_number": null, "onset_of_direct_absorption_at_1_per_μm_eV": 2.33, "onset_above_band_gap_eV": 0.17, "onset_of_direct_absorption_at_10_per_μm_eV": 2.59, "direct_absorption_at_589_nm_per_μm": 0, "efficiency_of_an_ideal_solar_cell_0.5_μm_thick_by_direct_absorption_percent": 14.6}, "structure": {"origin_choice": 2, "cell": {"a": 7.45, "c": 12.554}, "sites": [["Ga", "4c", 0.25, 0.75, 0.75], ["Ga", "4d", 0.25, 0.75, 0], ["As", "4e", 0.25, 0.25, 0.1425], ["Se", "16k", 0.0743, 0.5757, 0.6264]], "relaxed_in": "r²SCAN+rVV10", "starting_structure": "a guess, made by putting other elements into another crystal's structure, and relaxing or resizing it with learned potentials"}, "ground_state": {"method": "r²SCAN+rVV10", "program": "dft", "energy_above_hull_meV_per_atom": 43, "magnetic_order": "none"}, "notes_on_the_results": {"notes": ["Every transition is moved up by 0.44 eV, which makes the least direct gap 2.26 eV, as in HSE06. The band gap in HSE06 is 2.17 eV, and without phonons nothing is absorbed between the two.", "The transition across r²SCAN+rVV10's least direct gap, at A, is allowed: its Kane energy 2|p|²/m is 1.04 eV, as a mean over polarisations (1.6 across c and 0.00 along c). Several states lie at each end, and the Kane energy is summed over those at one end.", "Some polarisation reaches 1 per μm at 2.30 eV, and at 2.58 eV all of them do, a spread of 0.28 eV. By axis, it is first reached at 2.30 eV across c and 2.58 eV along c.", "Up to 9 eV, the mean ε₂, smoothed by 0.1 eV, has peaks of 16 at 3.7 eV and 7.6 at 7.3 eV.", "The mean index rises by 0.8748 from 656 to 486 nm, for an Abbe number of 2.9, which doesn't count, since the crystal absorbs at or near those wavelengths.", "Sunlight (AM1.5G) offers 11.2 mA/cm² above the band gap of 2.17 eV, of which a film 500 nm thick on a mirror, with no reflection at its front, absorbs 8.6 by direct transitions. With only the radiative loss of a perfect absorber with that gap, a film's efficiency would be 14.6%."]}, "run_times": {"this_property": ["HSE06 single point with band energies (28 atoms, 18 k-points, bands at 6 k-points): 61 s on 32 vCPUs (Intel Xeon).", "r²SCAN+rVV10 single point with independent-particle optics (28 atoms, 36 k-points, 18-point k-mesh for the optics, 337 bands, k·p interpolation between the k-points): 3.5 min on 4 vCPUs (Intel Xeon).", "r²SCAN+rVV10 single point with independent-particle optics (28 atoms, 36 k-points, 1 k-point for the optics, 49 empty bands): 22 s on 16 vCPUs (AMD EPYC).", "Together these used 53 vCPU-minutes."]}}